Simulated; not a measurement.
{"formula": "PdS2O7", "space_group": "P2_1/c", "property": "relaxed structure and formation energy", "method": {"name": "r²SCAN", "program": "dft", "known_error": "On oxides and halides in our tests, it missed measured formation enthalpies by 0.07 eV per atom and volumes by 1% on average. Its competing phases and elements may have used any of our builds. Put on one zero, their energies agreed within 0.13 meV per atom in nine of ten, but about one magnetic run in fifty ended in another state."}, "notes": ["DFT took every step of the relaxation. No distortion of lower symmetry was looked for, except any that an order of spins or orbitals brings, so the crystal may be unstable against one.", "The hull is built from a list of measured and predicted phases of these elements, in the same method. Most of those were relaxed by a learned potential and then loosely by DFT, which in a few left the potential's cell as it was.", "In our tests the cohesive energies of 22 transition metals missed by 0.4 eV per atom on average, and a compound carries its elements' errors in proportion.", "A label such as S1 counts that element's sites, in the structure's order.", "A crystal with this formula and space group has been made, but this one began from another, predicted structure, and needn't have the same arrangement of atoms.", "The formation energy is relative to fcc Pd (ferromagnetic in r²SCAN, unlike the real metal; the moments lower that metal by about 10 meV per Pd atom), orthorhombic S₈ and O₂ molecules.", "In our tests on compounds of Rh, Ir, Pd, Pt or Au with oxygen or a halogen, the gap in r²SCAN was typically 30 to 50% narrower than HSE06's, which may itself be too wide."], "caution": "Some of these results are doubtful; see the notes after them.", "values": {"formation_energy_eV_per_atom": -1.065, "energy_above_hull_meV_per_atom": 39, "cohesive_energy_eV_per_atom": 4.05, "band_gap_eV": 1.23, "gap_is_direct": false, "least_direct_gap_eV": 1.25, "density_g_per_cm3": 3.53, "volume_Å3_per_atom": 13.3, "magnetic_order": "none", "dimensions_of_bonding": 3, "is_polar": false, "nearest_neighbours_Å": {"S–O": 1.42, "Pd–O": 2.01}, "neighbours": {"Pd": "5 O (4 at 2.01 to 2.06 and 1 at 2.67 Å) [PdO₄ square, angles 87 to 94°; 1 more O at 3.02 Å]", "S1": "4 O (3 at 1.42 to 1.47 and 1 at 1.65 Å)", "S2": "4 O at 1.42 to 1.63 Å", "O1, O2, O3 and O7": "1 S at 1.46 to 1.48 Å and 1 Pd at 2.01 to 2.06 Å (S–O–Pd 126 to 136°)", "O4": "2 S at 1.63 and 1.65 Å (121° apart)", "O5": "1 S at 1.42 Å", "O6": "1 S at 1.42 Å and 1 Pd at 2.67 Å (S–O–Pd 138°)"}, "lowest_mixture_of_other_formulas": [{"formula": "PdSO4", "space_group": "P4_2/m", "share_of_atoms": 0.6, "formation_energy_eV_per_atom": -1.07, "structure_is_from": "OQMD"}, {"formula": "SO3", "space_group": "P2_1/c", "share_of_atoms": 0.4, "formation_energy_eV_per_atom": -1.117, "structure_is_from": "the Materials Project"}], "energy_above_that_mixture_meV_per_atom": 24}, "structure": {"cell": {"a": 5.38, "b": 13.211, "c": 8.925, "beta": 123.01}, "sites": [["Pd", "4e", 0.1739, 0.1425, 0.327], ["S", "4e", 0.1755, 0.6906, 0.5845], ["S", "4e", 0.4262, 0.0311, 0.7017], ["O", "4e", 0.1124, 0.1753, 0.0845], ["O", "4e", 0.1422, 0.7448, 0.2058], ["O", "4e", 0.235, 0.1072, 0.5645], ["O", "4e", 0.2401, 0.5788, 0.6826], ["O", "4e", 0.3242, 0.0096, 0.8149], ["O", "4e", 0.4212, 0.7119, 0.5709], ["O", "4e", 0.4748, 0.5564, 0.1195]], "relaxed_in": "r²SCAN", "before_relaxation": {"source": "a calculated one from the Open Quantum Materials Database", "space_group": "P2_1/c", "cell": {"a": 4.978, "b": 12.922, "c": 8.706, "beta": 119.43}, "sites": [["Pd", "4e", 0.1856, 0.144, 0.3448], ["S", "4e", 0.176, 0.6828, 0.5615], ["S", "4e", 0.4063, 0.0305, 0.7118], ["O", "4e", 0.1282, 0.1681, 0.0973], ["O", "4e", 0.1516, 0.7479, 0.1883], ["O", "4e", 0.2375, 0.117, 0.5891], ["O", "4e", 0.2372, 0.5695, 0.6636], ["O", "4e", 0.2759, 0.005, 0.8203], ["O", "4e", 0.432, 0.7006, 0.5342], ["O", "4e", 0.447, 0.5552, 0.1137]]}}, "notes_on_the_results": {"notes": ["Through its 5 O, Pd shares corners with 5 S. Through its 4 O, S1 shares corners with 3 Pd and 1 S (S–O–S 121°). Through its 4 O, S2 shares corners with 2 Pd and 1 S (S–O–S 121°).", "Started from a learned potential's guess instead, DFT ends with 40 of the 40 atoms over 0.15 Å from the places that are given, by up to 1.45 Å for O, in a cell that is strained by up to 14%. That is 68 meV lower for all 40 atoms together, though on another k-mesh.", "The crystal lies 39 meV per atom above another structure of this formula, one from the Materials Project in space group P2_1/c too but with its atoms arranged differently. That structure has a formation energy of −1.104 eV per atom and 13.2 Å³ per atom, and is listed with 40 atoms in its primitive cell. On its own mesh of k-points, that structure's gap is 2.0 eV in r²SCAN (a full calculation may find another magnetic order, and a gap that differs by about 1 eV).", "No moments survive from a start with parallel spins.", "The band gap is indirect, from the zone-boundary point k = (0.5, 0, 0) to a point near k = (0.39, 0.01, −0.38). The least direct gap lies at a point near k = (0.46, 0, −0.74). Here k is in the reciprocal axes of the conventional cell."]}, "run_times": {"relaxation_and_ground_state": ["The learned potential PET-MAD, first guess at the structure, which DFT may not use (40 atoms): 27 s on 4 vCPUs (Intel Xeon).", "r²SCAN single point, 4 runs (40 atoms): from 27 s (60 k-points) to 46 s (80 k-points) on 16 vCPUs (Intel Xeon), summing to 2.3 min.", "r²SCAN relaxation, 5 runs (40 atoms): from 10 s (12 k-points, 2 steps) to 71 s (24 k-points, 18 steps) on 16 vCPUs (Intel Xeon), summing to 2.4 min.", "r²SCAN single point with band energies, 3 runs (40 atoms, 24 k-points): from 11 s (bands at 10 k-points) to 40 s (bands at 57 k-points) on 16 vCPUs (Intel Xeon), summing to 76 s.", "Together these used 97 vCPU-minutes."]}}